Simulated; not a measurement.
{"formula": "KMnF3", "space_group": "I4/mcm", "property": "relaxed structure and formation energy", "method": {"name": "r²SCAN+U (U = 1.7 eV on Mn)", "program": "dft", "known_error": "On oxides and halides with a U in our tests, it missed measured formation enthalpies by 0.03 eV per atom and volumes by 1% on average. Its competing phases and elements may have used any of our builds. Put on one zero, their energies agreed within 0.13 meV per atom in nine of ten, but about one magnetic run in fifty ended in another state."}, "notes": ["A learned potential took the relaxation's first steps, and DFT finished it. No distortion of lower symmetry was looked for, except any that an order of spins or orbitals brings, so the crystal may be unstable against one.", "The hull is built from a list of measured and predicted phases of these elements, in the same method. Most of those were relaxed by a learned potential and then loosely by DFT, which in a few left the potential's cell as it was.", "The energies of the metals with a U, and of O₂, F₂ and Cl₂, each have a shift that is fitted to measured formation enthalpies.", "In our tests on fluorides of Cr and Co, the method favoured the metal's higher valence by about 0.2 eV per metal atom, which bears on the energy above the hull.", "A label such as F1 counts that element's sites, in the structure's order.", "The formation energy is relative to bcc K, Mn's fitted energy and F₂'s fitted energy.", "In our tests on five chlorides and bromides, the gap in r²SCAN with a U was up to 1.5 eV too narrow. We have tested no fluoride, whose gap may be several eV too narrow.", "r²SCAN+U can choose the wrong magnetic order, or give one to a crystal that really has none."], "structure": {"cell": {"a": 5.883, "c": 8.43}, "sites": [["K", "4b", 0, 0.5, 0.25], ["Mn", "4c", 0, 0, 0], ["F", "4a", 0, 0, 0.25], ["F", "8h", 0.2143, 0.7143, 0]], "relaxed_in": "r²SCAN+U (U = 1.7 eV on Mn)", "before_relaxation": {"source": "a calculated one from the Materials Project", "space_group": "P4/mbm", "cell": {"a": 5.908, "c": 8.376}, "sites": [["K", "4f", 0, 0.5, 0.2481], ["Mn", "2a", 0, 0, 0], ["Mn", "2b", 0, 0, 0.5], ["F", "4e", 0, 0, 0.25], ["F", "4g", 0.2501, 0.7501, 0], ["F", "4h", 0.2257, 0.7257, 0.5]]}}, "values": {"formation_energy_eV_per_atom": -3.037, "energy_above_hull_meV_per_atom": 0, "band_gap_eV": 4.16, "gap_is_direct": false, "least_direct_gap_eV": 4.25, "density_g_per_cm3": 3.44, "volume_Å3_per_atom": 14.59, "magnetic_order": "antiferromagnetic", "kind_of_order_is_decided_in_this_method": true, "net_moment_μB_per_formula_unit": 0.0, "dimensions_of_bonding": 3, "is_polar": false, "nearest_neighbours_Å": {"Mn–F": 2.1, "K–F": 2.76}, "neighbours": {"K": "12 F (4 at 2.76, 4 at 2.94 and 4 at 3.18 Å) [KF₁₂ cuboctahedron]", "Mn": "6 F (4 at 2.10 and 2 at 2.11 Å) [MnF₆ octahedron]", "F1": "2 Mn at 2.11 Å (180° apart) and 4 K at 2.94 Å", "F2": "2 Mn at 2.10 Å (164° apart) and 4 K (2 at 2.76 and 2 at 3.18 Å)"}, "shortest_distances_of_other_pairs_Å": {"K–Mn": 3.62}, "lowest_mixture_of_other_formulas": [{"formula": "K4Mn3F10", "space_group": "I4/mmm", "share_of_atoms": 0.85, "formation_energy_eV_per_atom": -3.025, "structure_is_from": "Alexandria"}, {"formula": "MnF2", "space_group": "P4_2/mnm", "share_of_atoms": 0.15, "formation_energy_eV_per_atom": -2.953, "structure_is_from": "the Materials Project"}], "energy_above_that_mixture_meV_per_atom": -23}, "measured": ["The measured magnetic order is antiferromagnetic, in a G-type pattern, at 85 K, by neutron diffraction, on a powder (Knight et al., Journal of Alloys and Compounds, 2020).", "The measured Néel temperature is 86.6 K, by photopyroelectric calorimetry, on a single crystal (Salazar et al., arXiv:1001.3572, 2010).", "The measured direction of the moments is along c, at 85 K, by neutron diffraction, on a powder (Knight et al., Journal of Alloys and Compounds, 2020).", "A real order can be non-collinear, or repeat over a longer distance than any of the few arrangements that are calculated.", "Measured on KMnF3 (cubic perovskite, Pm-3m): density 3.409 g/cm³ (298 K, X-ray density).", "Measured on KMnF3 (perovskite, Pm-3m): density 3.42 g/cm³.", "Measured on KMnF3 (Pm-3m): volume 14.65 Å³/atom (293 K, diffraction).", "Measured on KMnF3 (Pm-3m): volume 14.66 Å³/atom (190 K, diffraction).", "Measured on KMnF3 (Pm-3m): volume 14.68 Å³/atom (240 K, diffraction)."], "notes_on_the_results": {"notes": ["The crystal's relaxation began in space group P4/mbm with 20 atoms in the primitive cell, and ended within 0.03 Å of the higher symmetry of space group I4/mcm.", "Through its 6 F, Mn shares corners with 6 Mn (Mn–F–Mn 164 to 180°). That count leaves out K.", "Another structure of this formula, one from the Materials Project in space group P2_1/m, is level with the crystal, and has nearly the same volume.", "The relaxed crystal is itself among the listed phases, one from the Materials Project, and the Materials Project or the COD lists a sample in that entry's space group, which needn't be the relaxed crystal's.", "Occupations of the d shells' natural orbitals, out of 1 for each spin, with U = 1.7 eV on Mn: Mn, majority 1.00 × 3, 0.99 × 2 and minority 0.08 × 2, 0.03 × 3.", "The band gap is indirect, from the zone-boundary point k = (0.5, 0, 0.5) to Γ. The least direct gap lies at Γ. Here k is in the reciprocal axes of the conventional cell."]}, "run_times": {"relaxation_and_ground_state": ["The learned potential PET-OMat, first guess at the structure, which DFT may not use (20 atoms): 8 s on 4 vCPUs (AMD EPYC).", "r²SCAN+U single point, 10 runs (spin-polarised): from 10 s (20 atoms, 36 k-points, light settings) to 25 s (40 atoms, 18 k-points, light settings) on 4 vCPUs (AMD EPYC), summing to 2.5 min.", "r²SCAN+U single point, 7 runs (spin-polarised): from 11 s to 14 s (both of those: 40 atoms, 16 k-points, light settings) on 16 vCPUs (AMD EPYC), summing to 87 s.", "r²SCAN+U relaxation, 4 runs (20 atoms, spin-polarised): from 11 s (150 k-points, 2 steps) to 16 s (36 k-points, 6 steps) on 16 vCPUs, summing to 57 s.", "r²SCAN+U single point with band energies, 2 runs (10 atoms, 7×7×7 k-mesh, spin-polarised): 8 s (bands at 25 k-points) and 11 s (bands at 76 k-points) on 16 vCPUs (AMD EPYC).", "Together these used 54 vCPU-minutes."]}}